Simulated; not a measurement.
{"guest": "Si", "face": "Al₃Ta(110)", "about": "Si in place of Al, from the face inwards. That bears on whether it gathers at the face of a growing film of Al3Ta, or is buried in it. The face was cut from the crystal with a = 3.85, c = 8.55 Å, with Al outermost.", "method": "Plane-wave PAW DFT in VASP 6.6.1, with its usual datasets at 450 eV. rev-vdW-DF2 made the structures, from the proposals of the learned potential PET-MAD. RPBE, BEEF-vdW and r²SCAN+rVV10 are single points on those, with all lengths scaled to each one's own lattice. The face is an ideal one, in a small cell with no other defect, and energies are electronic unless they say otherwise. The slab is Al42Ta12, 10.8 Å thick with its lowest 18 atoms held, in a cell of 0.70 nm² by 24.4 Å. Its k-mesh is 3×3 for structures and 4×4 shifted for energies, which are extrapolated from a Gaussian smearing of 0.2 eV, and have a dipole correction. The slab's runs have no spin, and each state was tested for a magnet from one start in rev-vdW-DF2. Against rev-vdW-DF2's, lengths are +0.9% in RPBE, +0.2% in BEEF-vdW, -0.5% in r²SCAN+rVV10. The guest is counted from solid Si, and the atom that it replaces from solid Al, which needn't be in equilibrium with this compound.", "search": "One Al atom was replaced in each of 4 of its planes, which belong to 2 unlike sublattices. Energies are compared within each. At each site, PET-MAD relaxed 32 starts up to 1.5 Å off the site, and DFT the lowest one or two that stayed within 2.4 Å of it and left the other atoms on theirs. Any structure in which whole planes of the film had slid was set aside, even if lower, since these values are for the unfaulted film. The guest may be lower between the atoms, on top of the face, or where a neighbour has filled the site, none of which is sought here, and nor is any barrier.", "known_errors": ["Our check against measurements, mostly quoted ones, had only lone atoms in pure metals, with no halogen and only two on a lattice site. It added the interstitials' zero-point energies. For the deepest H's energy against the enthalpy of solution in the bulk, in 14 cases (H), rev-vdW-DF2 was off by a mean 0.11 eV (24% of their mean size), and by 21% in the changes between them, which met our mark. The first figure is 42% in RPBE, 52% in BEEF-vdW and 23% in r²SCAN+rVV10. For the face's state against the deepest, beside the enthalpy of segregation, in 15 cases (C, S, Si and H), rev-vdW-DF2 was off by a mean 0.29 eV (23% of their mean size), and by 56% in the changes between them, which missed our mark. The first figure is 25% in RPBE, 25% in BEEF-vdW and 30% in r²SCAN+rVV10. Those on a lattice site were off by 0.70 eV (50%) and 0.75 eV (79%), against measurements that we had marked beforehand as weak.", "In random samples, the differences between a case's states and tops moved by a mean 0.01 eV (1% of their mean size) and at most 0.10 eV, in 174 cases, with two more k-points each way in rev-vdW-DF2. Lone atoms' formation energies then moved by a mean 0.01 eV (1% of their mean size) and at most 0.14 eV, in 171 cases. The Bader charges' grid wasn't tested.", "Our DFT code, a second code with its own datasets, differed on the energies between states and tops by a mean 0.02 eV (1% of their mean size) and at most 0.14 eV, in 122 cases, and in r²SCAN+rVV10 by a mean 0.02 eV (1% of their mean size) and at most 0.15 eV, in 122 cases. It didn't repeat the formation energies.", "On lattice sites, a larger slab moved those differences in rev-vdW-DF2 by a mean 0.11 eV (13% of their mean size) and at most 0.53 eV, in 18 cases, and the formation energies by a mean 0.09 eV (5% of their mean size) and at most 0.59 eV, in 20 cases.", "Between the atoms, a larger slab moved those differences in rev-vdW-DF2 by a mean 0.08 eV (4% of their mean size) and at most 0.37 eV, in 9 cases, and the formation energies by a mean 0.05 eV (4% of their mean size) and at most 0.20 eV, in 9 cases.", "With three times the starts, on the same potential, 1 of 119 states and 1 of 15 tops were new or over 0.05 eV lower."], "sites": [{"site_under_the_outermost_atoms_Å": 0.0, "sublattice": "A", "the_guest_lies": "in the site", "formation_energy_eV": {"rev-vdW-DF2": 0.05, "RPBE": 0.03, "BEEF-vdW": 0.05, "r²SCAN+rVV10": 0.02, "range": "0.03 eV, of values near zero", "signs": "too near zero to tell"}, "energy_over_that_at_5.3_Å_eV": {"rev-vdW-DF2": -0.18, "RPBE": -0.25, "BEEF-vdW": -0.24, "r²SCAN+rVV10": -0.28, "range": "0.10 eV, 42% of their mean size", "signs": "agree"}, "in_rev-vdW-DF2": {"move_off_the_site_Å": 0.17, "height_over_the_clean_face's_outermost_atoms_Å": -0.17, "nearest_neighbours_Å": {"Al": [2.52, 2.7, 2.7, 2.7, 2.7], "Ta": [2.73, 2.73]}, "bader_charge_e": -1.5, "largest_move_of_a_film_atom_Å": 0.05, "it_and_its_neighbours_Å": "Si 0.00 0.00 -0.17; Al 0.00 0.00 -2.69; Al 2.16 1.37 -1.05; Al -2.16 -1.37 -1.05; Al 0.02 2.70 -0.01; Al -0.02 -2.70 -0.01; Ta -2.11 1.34 -1.26; Ta 2.11 -1.35 -1.26"}}, {"site_under_the_outermost_atoms_Å": 1.1, "sublattice": "B", "the_guest_lies": "in the site", "formation_energy_eV": {"rev-vdW-DF2": 0.13, "RPBE": 0.16, "BEEF-vdW": 0.16, "r²SCAN+rVV10": 0.16, "range": "0.03 eV, 20% of their mean size", "signs": "agree"}, "energy_over_that_at_4.0_Å_eV": {"rev-vdW-DF2": 0.01, "RPBE": 0.01, "BEEF-vdW": 0.01, "r²SCAN+rVV10": -0.02, "range": "0.03 eV, of values near zero", "signs": "too near zero to tell"}, "in_rev-vdW-DF2": {"move_off_the_site_Å": 0.0, "height_over_the_clean_face's_outermost_atoms_Å": -1.05, "nearest_neighbours_Å": {"Ta": [2.66, 2.66, 2.86], "Al": [2.74, 2.74, 2.74, 2.74, 3.01, 3.01, 3.01, 3.01]}, "bader_charge_e": -1.1, "largest_move_of_a_film_atom_Å": 0.07, "it_and_its_neighbours_Å": "Si 0.00 0.00 -1.05; Ta 0.00 2.65 -1.27; Ta 0.00 -2.65 -1.27; Al -2.15 -1.35 -0.01; Al 2.15 -1.35 -0.01; Al -2.15 1.35 -0.01; Al 2.15 1.35 -0.01; Ta 0.00 0.00 -3.92; Al 2.16 1.36 -2.65; Al -2.16 1.36 -2.65; Al 2.16 -1.36 -2.65; Al -2.16 -1.36 -2.65"}}, {"site_under_the_outermost_atoms_Å": 4.0, "sublattice": "B", "the_guest_lies": "in the site", "formation_energy_eV": {"rev-vdW-DF2": 0.12, "RPBE": 0.14, "BEEF-vdW": 0.15, "r²SCAN+rVV10": 0.17, "range": "0.05 eV, 34% of their mean size", "signs": "agree"}, "in_rev-vdW-DF2": {"move_off_the_site_Å": 0.02, "height_over_the_clean_face's_outermost_atoms_Å": -3.99, "nearest_neighbours_Å": {"Ta": [2.61, 2.63, 2.66, 2.66], "Al": [2.88, 2.88, 2.88, 2.88, 2.89, 2.89, 2.89, 2.89]}, "bader_charge_e": -0.96, "largest_move_of_a_film_atom_Å": 0.12, "it_and_its_neighbours_Å": "Si 0.00 0.00 -3.99; Ta 0.00 0.00 -1.38; Ta 0.00 0.00 -6.61; Ta 0.00 2.66 -3.99; Ta 0.00 -2.66 -3.99; Al 2.17 1.36 -2.66; Al 2.17 -1.36 -2.66; Al -2.17 1.36 -2.66; Al -2.17 -1.36 -2.66; Al 2.16 -1.36 -5.35; Al 2.16 1.36 -5.35; Al -2.16 1.36 -5.35; Al -2.16 -1.36 -5.35"}}, {"site_under_the_outermost_atoms_Å": 5.3, "sublattice": "A", "the_guest_lies": "in the site", "formation_energy_eV": {"rev-vdW-DF2": 0.23, "RPBE": 0.28, "BEEF-vdW": 0.28, "r²SCAN+rVV10": 0.3, "range": "0.07 eV, 26% of their mean size", "signs": "agree"}, "in_rev-vdW-DF2": {"move_off_the_site_Å": 0.01, "height_over_the_clean_face's_outermost_atoms_Å": -5.35, "nearest_neighbours_Å": {"Al": [2.69, 2.71, 2.71, 2.72, 2.9, 2.9, 2.91, 2.92], "Ta": [2.82, 2.82, 2.83, 2.83]}, "bader_charge_e": -1.23, "largest_move_of_a_film_atom_Å": 0.05, "it_and_its_neighbours_Å": "Si 0.00 0.00 -5.35; Al 0.00 0.00 -2.66; Al 0.00 -2.71 -5.34; Al 0.00 2.71 -5.34; Al 0.00 0.00 -8.07; Ta -2.11 -1.33 -6.65; Ta 2.11 1.33 -6.65; Ta 2.11 -1.34 -4.00; Ta -2.11 1.34 -4.00; Al -2.16 1.37 -6.71; Al 2.16 -1.37 -6.71; Al -2.16 -1.37 -3.96; Al 2.17 1.38 -3.96"}}], "run_times": ["rev-vdW-DF2 single points on a crystal at several volumes in VASP, 3 runs (1 to 4 atoms): 364 to 444 s each on 16 vCPUs (AMD EPYC).", "RPBE single points on a crystal at several volumes in VASP, 3 runs (1 to 4 atoms): 19 to 73 s each on 16 vCPUs (AMD EPYC).", "BEEF-vdW single points on a crystal at several volumes in VASP, 3 runs (1 to 4 atoms): 347 to 571 s each on 16 vCPUs (AMD EPYC).", "r²SCAN+rVV10 single points on a crystal at several volumes in VASP, 3 runs (1 to 4 atoms): 100 to 367 s each on 16 vCPUs (AMD EPYC).", "a search with the learned potential PET-MAD, 5 runs (54 atoms): 26 to 59 s each on 16 vCPUs (AMD EPYC, Intel Xeon).", "rev-vdW-DF2 relaxation of a slab in VASP, with the learned potential PET-MAD choosing the steps, 6 runs (54 atoms): 344 to 550 s each on 16 vCPUs (AMD EPYC, Intel Xeon).", "rev-vdW-DF2 single point on a slab in VASP, with Bader's charges by critic2, 5 runs (54 atoms): 253 to 408 s each on 16 vCPUs (AMD EPYC, Intel Xeon).", "RPBE, BEEF-vdW and r²SCAN+rVV10 single points on a slab in VASP, 5 runs (54 atoms): 1,106 to 1,889 s each on 16 vCPUs (AMD EPYC, Intel Xeon).", "rev-vdW-DF2 test for spin in VASP, 5 runs (54 atoms): 774 to 1,250 s each on 16 vCPUs (AMD EPYC, Intel Xeon)."]}